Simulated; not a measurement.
{"formula": "RuW2Se4", "space_group": "P-1", "property": "spin–orbit splittings at the band edges", "method": {"name": "r²SCAN with spin–orbit coupling", "program": "dft", "known_error": "In our tests on 11 semiconductors with no atom heavier than tellurium, r²SCAN's split-off energies were typically 5% under the measured ones (in Carrier and Wei, arXiv:cond-mat/0403409), while its gaps are usually too narrow, and its spin splittings have had only one test against measurement (Sakano et al., arXiv:1205.3005)."}, "notes": ["The bands, and so the gap, were made self-consistent with spin–orbit coupling, with no atom moved.", "The crystal has an inversion, which with time reversal keeps every level twofold, so no band's spins are split.", "Coordinates of k are in the reciprocal axes of the conventional cell."], "values": {"r²SCAN_gap_without_the_coupling_eV": 0.63, "r²SCAN_gap_with_the_coupling_eV": 0.61, "valence_top_at": "near k = (0.08, 0.06, 0.12)", "conduction_bottom_at": "Γ", "valence_spin_splitting_meV": 0, "valence_spin_splitting_coefficient_α_eV_Å": 0, "conduction_spin_splitting_meV": 0, "conduction_spin_splitting_coefficient_α_eV_Å": 0}, "structure": {"cell": {"a": 6.695, "b": 6.688, "c": 6.844, "alpha": 94.29, "beta": 92.15, "gamma": 94.02}, "sites": [["Ru", "2i", 0.0899, 0.4492, 0.2634], ["W", "2i", 0.0418, 0.2358, 0.9101], ["W", "2i", 0.2633, 0.5847, 0.9485], ["Se", "2i", 0.1276, 0.8717, 0.7701], ["Se", "2i", 0.217, 0.3774, 0.6194], ["Se", "2i", 0.2881, 0.7789, 0.2833], ["Se", "2i", 0.3703, 0.2677, 0.1213]], "relaxed_in": "r²SCAN", "starting_structure": "a guess, made by putting other elements into another crystal's structure, and relaxing or resizing it with learned potentials"}, "ground_state": {"method": "r²SCAN", "program": "dft", "energy_above_hull_meV_per_atom": 0, "magnetic_order": "none"}, "notes_on_the_results": {"notes": ["Without the coupling, neither edge is a threefold level that lies clear of the other bands, so no split-off energy is given.", "The remaining notes are on the crystal's structure and ground state.", "At its size, the gap in r²SCAN is typically 20 to 40% too narrow, by our tests, and can be under half the real one."]}, "run_times": {"this_property": ["r²SCAN+SOC single point with band energies (14 atoms, 48 k-points, with a search for the band edges over many further k-points): 32 s on 16 vCPUs (AMD EPYC)."]}}